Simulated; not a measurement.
{"formula": "KAu2O4", "space_group": "I4_1/a", "property": "band gap", "method": {"name": "HSE06, without phonons or spin–orbit coupling", "program": "dft", "known_error": "In our tests HSE06 and r²SCAN disagreed on which magnets are half-metals, as on Co₂MnSi and Co₂FeSi, and we have no test of one spin's gap against measurement."}, "notes": ["HSE06 exaggerates a metal's splitting of the spins, and can make a half-metal of one that really has no such gap, or no moments.", "The calculation keeps the crystal's symmetry, so it could miss a gap that needs orbitals or charges to order, or atoms to pair.", "The remaining notes are on the crystal's structure and ground state.", "Without a U, r²SCAN can turn an insulating oxide or halide with moments into a metal.", "r²SCAN can give a metal moments that are too large, or that the real one lacks, and can choose the wrong order."], "caution": "The crystal's structure or ground state is in some doubt; see the notes after the results.", "structure": {"origin_choice": 2, "cell": {"a": 6.518, "c": 10.119}, "sites": [["K", "4a", 0, 0.25, 0.125], ["Au", "8d", 0, 0, 0.5], ["O", "16f", 0.147, 0.0056, 0.3298]], "relaxed_in": "r²SCAN", "starting_structure": "a calculated one from the Alexandria database"}, "values": {"band_gap_eV": 0.0, "gap_of_one_spin_eV": 3.51, "sizes_of_the_largest_moments_within_atomic_spheres_μB": {"O": 0.17, "Au": 0.13}}, "ground_state": {"method": "r²SCAN", "program": "dft", "energy_above_hull_meV_per_atom": 0, "band_gap_eV": 0.0, "band_gap_with_spin_orbit_eV": 0.0, "magnetic_order": "ferromagnetic", "kind_of_order_is_decided_in_this_method": false}, "notes_on_the_results": {"notes": ["It is a half-metal in HSE06: the majority spin has a gap of 3.51 eV, with the Fermi level about 1.0 eV above the gap's lower edge.", "In r²SCAN it is a half-metal too.", "The remaining notes are on the crystal's structure and ground state.", "The magnetic order is undecided, since the lowest states are too close to rank with confidence."]}, "run_times": {"this_property": ["HSE06 single point with band energies (14 atoms, 4×4×4 k-mesh, bands at 4 k-points, spin-polarised): 26 s on 16 vCPUs (AMD EPYC)."]}}